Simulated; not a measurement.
{"formula": "C8H14CuN4O8", "space_group": "P2_1/c", "property": "Bader charges", "method": {"name": "r²SCAN+rVV10, with Bader's analysis of the density", "program": "our DFT code", "known_error": "In our tests on over 100 crystals, our DFT code's and VASP's mean charges of an element differed by 0.01 e in the median, and by about 0.3 e at most, in perchlorates, where our DFT code's match a calculation with all the electrons."}, "notes": ["Sites are numbered by element in the order of the structure's list, and are given only where an element's atoms differ by 0.05 e or more.", "A Bader charge is not an oxidation state: in a salt it's usually smaller, and in an alloy it also counts how the atoms share the space.", "Our own script averages the atoms' charges, and gives any maximum of the density on a bond between two like atoms of a non-metal or metalloid to those atoms.", "The remaining notes are on the crystal's structure and ground state.", "r²SCAN binds monovalent Cu in oxides too weakly against divalent Cu and the metal, by about 0.1 eV for each Cu atom in our test against measurement. So it makes Cu₂O unstable against CuO and Cu, though the real one is stable.", "Without a U, the gap in r²SCAN+rVV10 of a compound with moments on an open d shell can be several times too narrow.", "r²SCAN+rVV10 can choose the wrong magnetic order, or give one to a crystal that really has none."], "caution": "The crystal's structure or ground state is in some doubt; see the notes after the results.", "structure": {"cell": {"a": 6.369, "b": 21.436, "c": 4.802, "beta": 108.12}, "sites": [["Cu", "2a", 0, 0, 0], ["C", "4e", 0.0794, 0.1777, 0.363], ["C", "4e", 0.216, 0.1145, 0.103], ["C", "4e", 0.2341, 0.1752, 0.2148], ["C", "4e", 0.325, 0.0794, 0.9226], ["O", "4e", 0.2516, 0.0237, 0.8574], ["O", "4e", 0.2616, 0.5516, 0.9184], ["O", "4e", 0.3405, 0.7202, 0.688], ["O", "4e", 0.4749, 0.1031, 0.8428], ["N", "4e", 0.0204, 0.6216, 0.1644], ["N", "4e", 0.0613, 0.0828, 0.1796], ["H", "4e", 0.0314, 0.2148, 0.4823], ["H", "4e", 0.1337, 0.6039, 0.068], ["H", "4e", 0.309, 0.5211, 0.0772], ["H", "4e", 0.3464, 0.2114, 0.1956], ["H", "4e", 0.3369, 0.7417, 0.5059], ["H", "4e", 0.3841, 0.5646, 0.8462], ["H", "4e", 0.4119, 0.6802, 0.6806]], "relaxed_in": "r²SCAN+rVV10", "starting_structure": "a measured one from the Crystallography Open Database"}, "values": {"mean_charges_e": {"Cu": 1.24, "C": 0.66, "O": -1.26, "N": -0.8, "H": 0.48}, "charges_of_unlike_sites_e": {"C1": 0.44, "C2": 0.47, "C3": 0.0, "C4": 1.74, "O1": -1.22, "O2": -1.27, "O3": -1.28, "O4": -1.26, "N1": -0.84, "N2": -0.76, "H1": 0.14, "H2": 0.56, "H3": 0.63, "H4": 0.13, "H5": 0.64, "H6": 0.65, "H7": 0.63}, "mean_basin_volumes_Å3": {"Cu": 9.7, "C": 9.0, "O": 17.1, "N": 11.9, "H": 3.0}}, "ground_state": {"method": "r²SCAN+rVV10", "program": "our DFT code", "energy_above_hull_meV_per_atom": 171, "magnetic_order": "ferromagnetic", "kind_of_order_is_decided_in_this_method": false}, "notes_on_the_results": {"notes": ["The remaining notes are on the crystal's structure and ground state.", "Its volume ends 5% smaller than in the measured structure from which it began. The calculation leaves out thermal and zero-point expansion.", "The magnetic order is undecided, since the lowest states are too close to rank with confidence."]}, "run_times": {"this_property": ["Our DFT code, r²SCAN+rVV10 single point with Bader charges (70 atoms, 80 k-points, spin-polarised): 3.7 min on 16 vCPUs (Intel Xeon)."]}}